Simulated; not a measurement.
{"material": "amorphous SiO₂/largely crystalline HfO₂ with an oxide layer of 50% In and 50% Th", "family": "dipole layers between amorphous silica and largely crystalline hafnia", "design": {"dopant": "Th", "codopant": "In", "share": 50}, "added_cations_1e14_per_cm2": {"In": 3.63, "Th": 3.63}, "method": "Learned potentials made this structure. NEP89 quenched the two films, and PET-MAD relaxed them, and then, with every mass set to 25 u, melted the middle of the stack at 5000 K, held it at 3200 K for 4.5 ps, cooled it to 1400 K in 9 ps and then to 100 K, and relaxed it. r²SCAN at 500 eV (PAW, Γ point, dipole correction) then relaxed it for up to 12 steps, towards 0.12 eV/Å. Atoms tagged 0 stayed where the potentials put them, and those tagged 2 moved as one body. The undoped stacks' and crystalline oxides' values were calculated beforehand in the DFT code, with the same PAW files. A threshold shift is the vacuum step of a blank, which is the same stack with a layer of HfO₂, less this stack's.", "check_against_measurements": "This method missed its check: for six elements, differences between mean shifts were 0.32 V off, where 0.25 was allowed and predicting no change gives 0.44. That supports a large change's direction, and not its size. The other quantities are unchecked. No measured shift was compared for In. No measured shift was compared for Th.", "limits": "There is no silicon channel, gate metal or fixed charge, and the layer was put at the interface by hand. The potentials have no explicit long-range electrostatics. PET-MAD's energies favour large dipoles more than r²SCAN's do, so it probably exaggerates differences between layers. The slab's free faces can set its gap. The melt's height is fixed by an assumed volume for each oxide, which the added thickness mostly repeats.", "note": "This is one small glass. Its step scatters from glass to glass by 0.6 to 1.2 V, depending on the layer, so only the mean of many is a prediction. A state's shares are as the DFT code divides it among the atoms, and another division would give other shares.", "zero_of_the_shifts": "The blank only adds HfO₂ to HfO₂, which should shift nothing, yet its vacuum step lies 0.26 ± 0.05 V from that of the stack with no layer, for an unknown cause. So the zero of these shifts is unsure by about that much, and those from the blank were mostly more negative than the measured ones. This layer's mean shift is negative from the blank and positive from the stack with no layer, so the calculation doesn't show which way it moves a threshold.", "threshold_shift_of_all_cells_V": {"mean": -0.2, "standard_error": 0.065, "cells": 126, "mean_from_the_stack_with_no_layer": 0.063}, "r2SCAN": {"vacuum_step_hafnia_less_silica_eV": -1.159, "slab_gap_eV": 2.496, "highest_filled_state_shares": {"Si": 0.0, "O": 0.95, "Hf": 0.05, "In": 0.0, "Th": 0.0}, "lowest_empty_state_shares": {"Si": 0.01, "O": 0.5, "Hf": 0.03, "In": 0.42, "Th": 0.04}, "threshold_shift_V": -0.534, "largest_force_left_eV_per_angstrom": 0.095, "dopants": {"In": {"effective_coordination_number": 4.52, "oxygen_bond_angstrom": 2.128, "share_of_its_oxygens_on_Si": 0.36, "share_of_its_oxygens_on_Hf": 0.5}, "Th": {"effective_coordination_number": 5.85, "oxygen_bond_angstrom": 2.367, "share_of_its_oxygens_on_Si": 0.28, "share_of_its_oxygens_on_Hf": 0.72}}, "Si_O_Si_bridges": 43, "oxygens_on_one_Si": 10, "O_O_bonds": 0}, "structure_from_the_learned_potentials": {"cell_angstrom": [10.5, 10.5, 29.0], "elements": "Si O O O O O Si O O O O O Si Si O Si O O O Si O O O Si O Si Si Si O O Si Si O Si Si Si O O O Si Si O Si O O Si O O O O O Si O Si O O O O Si O Si O Si O O O O O O O O O O O O O O O Hf Hf O O O O O Hf Hf Hf Hf O O O O O O O Hf O Hf Hf O Hf O Hf Hf O O O O O Hf O O O O O O Hf O O O Hf O O Hf Hf O Hf O O Hf O Hf Hf O Hf O O O O O O Hf Hf O In O In O O In O Th O O O O O O O Th O Th In Th O", "tags": "1101111100111111100001001000011101100010000010000010101010100010111001111112221212212121112122112122222122211121121221121211111222122122111222111111111111111111111111", "positions_angstrom": [[4.093, 0.866, 10.982], [1.906, 7.426, 12.292], [5.498, 1.942, 7.587], [4.635, 7.174, 14.337], [5.917, 6.334, 16.624], [3.737, 7.358, 9.878], [2.446, 6.656, 9.254], [1.151, 9.979, 13.47], [8.62, 5.064, 6.487], [3.021, 6.167, 7.793], [2.829, 1.045, 11.972], [7.374, 1.066, 13.51], [4.853, 8.403, 10.328], [6.752, 2.039, 12.325], [5.308, 7.957, 11.833], [8.935, 6.935, 13.088], [10.043, 6.881, 10.658], [2.45, 4.68, 5.584], [6.457, 4.384, 7.816], [3.416, 8.642, 6.048], [3.221, 0.674, 7.227], [8.126, 5.982, 9.073], [1.993, 8.897, 6.844], [6.089, 3.212, 6.765], [9.423, 9.268, 17.793], [8.752, 9.887, 7.109], [2.376, 6.126, 6.279], [6.188, 8.374, 7.599], [5.011, 3.895, 5.761], [4.2, 9.87, 10.416], [0.846, 6.481, 11.559], [6.73, 0.056, 14.637], [9.232, 0.253, 5.81], [8.794, 5.848, 10.517], [9.415, 2.805, 11.153], [0.744, 7.982, 7.371], [3.233, 3.182, 7.58], [9.786, 8.64, 7.282], [1.211, 7.656, 8.884], [7.53, 5.58, 7.603], [8.826, 3.444, 6.388], [0.48, 1.343, 7.427], [0.002, 1.269, 5.868], [3.533, 9.895, 5.018], [3.811, 1.795, 9.703], [3.462, 3.5, 5.98], [7.404, 2.807, 5.917], [4.726, 8.61, 6.981], [8.807, 0.345, 8.429], [3.287, 2.171, 5.074], [2.88, 4.514, 17.752], [3.953, 1.818, 8.129], [8.168, 6.466, 14.485], [2.821, 0.724, 5.621], [9.318, 4.338, 10.655], [9.991, 2.781, 5.461], [5.736, 0.915, 15.566], [9.069, 2.975, 7.93], [4.875, 8.44, 13.322], [6.768, 6.92, 7.181], [9.789, 1.638, 8.488], [0.836, 6.633, 6.441], [2.57, 0.212, 13.337], [7.237, 9.408, 6.935], [6.369, 3.503, 12.877], [10.223, 1.949, 10.016], [7.917, 2.164, 11.213], [3.229, 7.18, 5.367], [1.272, 0.677, 5.107], [1.79, 5.693, 10.426], [2.394, 5.967, 15.519], [6.057, 8.455, 9.231], [6.732, 10.208, 18.883], [8.83, 5.413, 20.353], [0.308, 0.772, 18.982], [10.19, 5.342, 23.933], [2.133, 5.347, 23.972], [7.701, 3.599, 22.164], [4.836, 9.656, 18.807], [0.985, 0.092, 23.553], [4.842, 3.778, 15.549], [10.228, 3.591, 21.976], [2.134, 8.841, 23.972], [8.894, 8.902, 20.38], [4.935, 5.353, 23.914], [1.72, 10.437, 20.077], [3.566, 8.846, 22.438], [0.195, 1.818, 17.045], [3.286, 0.27, 16.376], [10.434, 8.244, 15.543], [4.936, 1.853, 23.916], [2.662, 9.982, 18.26], [10.227, 7.093, 21.976], [4.976, 7.098, 21.955], [2.909, 1.651, 20.224], [8.636, 1.81, 20.358], [8.818, 5.349, 22.46], [10.049, 6.739, 17.608], [8.818, 1.849, 22.46], [0.986, 7.094, 23.555], [7.703, 7.101, 22.165], [6.226, 0.101, 23.548], [4.935, 8.851, 23.912], [4.016, 7.314, 16.494], [0.987, 3.593, 23.555], [2.447, 0.093, 22.154], [4.975, 3.596, 21.959], [0.922, 8.522, 19.56], [10.402, 6.047, 12.984], [7.71, 7.139, 18.679], [6.228, 3.6, 23.547], [6.109, 9.259, 13.931], [3.427, 8.993, 20.357], [7.375, 5.351, 23.977], [4.802, 9.211, 16.839], [2.45, 3.596, 22.157], [10.19, 8.85, 23.932], [0.922, 8.821, 17.335], [4.589, 7.474, 18.657], [2.137, 1.843, 23.972], [0.638, 3.802, 15.842], [6.228, 7.101, 23.544], [5.301, 3.591, 18.597], [0.991, 5.908, 19.56], [2.71, 7.057, 19.763], [9.698, 7.17, 19.691], [3.768, 5.461, 20.262], [3.567, 1.846, 22.44], [7.378, 1.852, 23.982], [7.7, 0.103, 22.166], [3.503, 2.799, 18.703], [7.375, 8.852, 23.978], [3.566, 5.348, 22.44], [8.662, 0.07, 19.242], [2.447, 7.096, 22.153], [8.818, 8.852, 22.458], [2.267, 7.168, 17.729], [0.2, 3.587, 18.355], [7.96, 9.887, 15.488], [4.974, 0.099, 21.959], [10.195, 1.843, 23.928], [10.226, 0.09, 21.973], [1.069, 5.333, 17.553], [9.161, 3.562, 19.596], [3.626, 9.453, 13.306], [9.554, 3.372, 14.428], [2.627, 8.755, 15.778], [2.791, 3.792, 15.614], [8.697, 1.684, 17.746], [2.422, 2.117, 17.071], [9.821, 10.072, 14.379], [10.128, 2.783, 12.594], [8.166, 7.758, 16.55], [9.18, 8.5, 13.085], [1.083, 0.104, 16.42], [4.58, 1.14, 17.963], [7.959, 6.258, 11.902], [9.814, 1.497, 15.241], [7.733, 3.766, 15.403], [2.934, 1.19, 14.59], [6.173, 5.109, 14.375], [7.696, 4.14, 18.41], [6.635, 2.468, 17.044], [1.552, 7.68, 14.256], [6.065, 5.697, 19.165], [5.466, 1.277, 11.714]]}, "structure_after_r2SCAN": {"cell_angstrom": [10.5, 10.5, 29.0], "elements": "Si O O O O O Si O O O O O Si Si O Si O O O Si O O O Si O Si Si Si O O Si Si O Si Si Si O O O Si Si O Si O O Si O O O O O Si O Si O O O O Si O Si O Si O O O O O O O O O O O O O O O Hf Hf O O O O O Hf Hf Hf Hf O O O O O O O Hf O Hf Hf O Hf O Hf Hf O O O O O Hf O O O O O O Hf O O O Hf O O Hf Hf O Hf O O Hf O Hf Hf O Hf O O O O O O Hf Hf O In O In O O In O Th O O O O O O O Th O Th In Th O", "tags": "1101111100111111100001001000011101100010000010000010101010100010111001111112221212212121112122112122222122211121121221121211111222122122111222111111111111111111111111", "positions_angstrom": [[4.173, 0.778, 10.946], [1.989, 7.256, 12.248], [5.498, 1.942, 7.587], [4.848, 6.98, 14.254], [6.17, 6.096, 16.524], [3.745, 7.298, 9.879], [2.443, 6.627, 9.244], [1.344, 9.748, 13.439], [8.62, 5.064, 6.487], [3.021, 6.167, 7.793], [2.913, 0.885, 11.943], [7.488, 0.908, 13.471], [4.89, 8.322, 10.294], [6.865, 1.877, 12.283], [5.429, 7.827, 11.743], [9.066, 6.771, 13.089], [10.074, 6.781, 10.662], [2.45, 4.68, 5.584], [6.457, 4.384, 7.816], [3.416, 8.642, 6.048], [3.221, 0.674, 7.227], [8.123, 5.956, 9.084], [1.993, 8.897, 6.844], [6.089, 3.212, 6.765], [9.698, 9.052, 17.727], [8.752, 9.887, 7.109], [2.376, 6.126, 6.279], [6.188, 8.374, 7.599], [5.011, 3.895, 5.761], [4.26, 9.793, 10.363], [0.892, 6.344, 11.53], [6.885, -0.141, 14.574], [9.232, 0.253, 5.81], [8.807, 5.768, 10.516], [9.466, 2.72, 11.123], [0.744, 7.982, 7.371], [3.233, 3.182, 7.58], [9.786, 8.64, 7.282], [1.215, 7.642, 8.886], [7.53, 5.58, 7.603], [8.826, 3.444, 6.388], [0.48, 1.343, 7.427], [0.002, 1.269, 5.868], [3.533, 9.895, 5.018], [3.874, 1.756, 9.708], [3.462, 3.5, 5.98], [7.404, 2.807, 5.917], [4.726, 8.61, 6.981], [8.807, 0.345, 8.429], [3.287, 2.171, 5.074], [3.141, 4.317, 17.667], [3.953, 1.818, 8.129], [8.383, 6.247, 14.505], [2.821, 0.724, 5.621], [9.283, 4.244, 10.629], [9.991, 2.781, 5.461], [5.826, 0.659, 15.499], [9.069, 2.975, 7.93], [5.067, 8.259, 13.255], [6.768, 6.92, 7.181], [9.789, 1.638, 8.488], [0.836, 6.633, 6.441], [2.738, 0.018, 13.294], [7.237, 9.408, 6.935], [6.534, 3.352, 12.822], [10.31, 1.924, 9.982], [8.016, 1.98, 11.158], [3.229, 7.18, 5.367], [1.272, 0.677, 5.107], [1.799, 5.591, 10.354], [2.629, 5.771, 15.452], [6.098, 8.402, 9.217], [7.035, 10.019, 18.765], [9.134, 5.181, 20.276], [0.619, 0.507, 18.893], [10.538, 5.1, 23.849], [2.481, 5.106, 23.888], [8.049, 3.358, 22.08], [5.13, 9.429, 18.734], [1.333, -0.149, 23.469], [5.077, 3.524, 15.479], [10.575, 3.35, 21.891], [2.482, 8.6, 23.888], [9.203, 8.662, 20.302], [5.282, 5.112, 23.83], [2.039, 10.217, 20.011], [3.913, 8.605, 22.353], [0.484, 1.6, 16.98], [3.621, 0.072, 16.288], [10.692, 8.058, 15.507], [5.284, 1.611, 23.831], [2.985, 9.777, 18.18], [10.575, 6.852, 21.892], [5.324, 6.857, 21.871], [3.215, 1.433, 20.149], [8.98, 1.571, 20.292], [9.166, 5.108, 22.376], [10.305, 6.506, 17.537], [9.165, 1.608, 22.376], [1.333, 6.853, 23.47], [8.051, 6.86, 22.08], [6.574, -0.14, 23.463], [5.283, 8.609, 23.827], [4.282, 7.09, 16.444], [1.334, 3.352, 23.47], [2.795, -0.148, 22.07], [5.323, 3.355, 21.875], [1.236, 8.299, 19.494], [10.496, 5.853, 12.926], [7.973, 6.914, 18.618], [6.575, 3.359, 23.463], [6.333, 9.044, 13.844], [3.742, 8.761, 20.278], [7.723, 5.11, 23.893], [5.129, 8.952, 16.79], [2.797, 3.355, 22.073], [10.538, 8.608, 23.848], [1.217, 8.644, 17.29], [4.877, 7.217, 18.601], [2.484, 1.601, 23.888], [0.878, 3.613, 15.805], [6.575, 6.86, 23.46], [5.553, 3.406, 18.455], [1.282, 5.685, 19.482], [2.998, 6.819, 19.686], [10.002, 6.929, 19.607], [4.066, 5.214, 20.189], [3.914, 1.604, 22.356], [7.725, 1.611, 23.898], [8.047, -0.139, 22.081], [3.77, 2.597, 18.619], [7.722, 8.611, 23.894], [3.913, 5.107, 22.356], [8.967, -0.165, 19.186], [2.794, 6.855, 22.068], [9.165, 8.61, 22.374], [2.538, 6.967, 17.658], [0.517, 3.354, 18.307], [8.124, 9.766, 15.468], [5.322, -0.142, 21.874], [10.542, 1.602, 23.844], [10.573, -0.152, 21.889], [1.328, 5.126, 17.456], [9.485, 3.328, 19.542], [3.822, 9.276, 13.256], [9.767, 3.205, 14.42], [2.93, 8.565, 15.729], [3.045, 3.596, 15.538], [9.007, 1.443, 17.684], [2.721, 1.903, 16.994], [10.032, 9.879, 14.374], [10.206, 2.71, 12.541], [8.411, 7.59, 16.518], [9.297, 8.335, 13.119], [1.363, -0.1, 16.352], [4.883, 0.934, 17.925], [8.018, 6.153, 11.938], [10.09, 1.315, 15.17], [7.94, 3.524, 15.385], [3.134, 0.989, 14.53], [6.382, 4.909, 14.367], [7.963, 3.842, 18.406], [6.918, 2.187, 17.015], [1.812, 7.513, 14.229], [6.356, 5.444, 19.16], [5.549, 1.147, 11.696]]}, "run_times": ["melt and quench of 2 cells with the learned potential PET-MAD, 64 runs (166 atoms): 2,127 to 7,478 s each on 4 vCPUs (AMD EPYC, Intel Xeon).", "r²SCAN relaxation, 128 runs (166 atoms): 109 to 1,569 s each on 16 vCPUs (AMD EPYC, Intel Xeon).", "HSE06 single point, 4 runs (166 atoms): 486 to 1,029 s each on 16 vCPUs (AMD EPYC, Intel Xeon)."]}